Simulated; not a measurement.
{"formula": "TiNb2Zn", "space_group": "P4mm", "property": "optical response and colour of a metal", "method": {"name": "r²SCAN", "program": "dft", "known_error": "In our tests on 21 metals, its reflectance near 633 nm missed the measured one by 4 percentage points in the median, but by 19 to 28 in copper, TiN and AuAl₂, and in an earlier test by 38 in VN."}, "notes": ["The spectrum is that of independent particles, without local fields or spin–orbit coupling. The free electrons' damping isn't calculated, but taken as 0.1 eV. The transitions between bands are smeared by 0.1 eV, and their lifetimes, which would smooth peaks and dips, are left out.", "A reflectance is a flat surface's at normal incidence, and the colour is that of its mirror reflection in daylight. They and ε are means over polarisations. The film is free-standing and has that mean ε, and the sunlight is AM1.5G. The sphere is far smaller than the wavelength, and a value for a range is a mean over photon energy.", "These are the figures of the magnetic order that is given, and can change much with that order. The plasma energy and colour can be far off if the moments are false.", "The lowest plasmon is taken as the first energy at which ε₁ rises through zero with an ε₂ under 2, or under 5 if that zero is sharp. The strongest peak of energy loss can lie far higher. Over 8 eV ε₁ often grazes zero, so the plasmon can be many eV wide, and another zero could have counted. Its energy hasn't been tested against measurement."], "caution": "The crystal's structure or ground state is in some doubt; see the notes after the results.", "values": {"unscreened_plasma_energy_of_free_electrons_eV": 3.94, "least_unscreened_plasma_energy_over_polarisations_eV": 3.04, "polarisation_of_plasmon_and_onset": "across c", "lowest_plasmon_eV": 18.7, "interband_onset_eV": null, "reflectance_percent": {"450 nm": 57, "550 nm": 56, "633 nm": 59, "650 nm": 60}, "permittivity_at_633_nm": {"ε1": -3.2, "ε2": 25}, "interband_ε2": {"0.5 eV": 108, "0.75 eV": 54, "1 eV": 42, "1.25 eV": 34, "1.5 eV": 31, "2 eV": 24, "3 eV": 17, "5 eV": 11}, "plasmonic_quality_−ε1/ε2_at_633_nm": 0.13, "colour_CIELAB": {"L*": 80, "a*": 2, "b*": 0, "C*": 2}, "sunlight_absorbed_by_an_opaque_piece_percent": 37, "daylight_through_a_10_nm_film_percent": 19, "width_of_hyperbolic_range_eV": 0.0, "absorption_of_a_small_sphere_in_water_um2_per_um3": {"400 to 700 nm": 13, "700 to 1350 nm": 4.3}, "mean_interband_ε2_from_800_to_2500_nm": 48}, "structure": {"cell": {"a": 3.339, "c": 6.011}, "sites": [["Ti", "1a", 0, 0, 0], ["Nb", "1a", 0, 0, 0.4987], ["Nb", "1b", 0.5, 0.5, 0.2547], ["Zn", "1b", 0.5, 0.5, 0.7565]], "relaxed_in": "r²SCAN", "starting_structure": "a calculated one from the Alexandria database"}, "ground_state": {"method": "r²SCAN", "program": "dft", "energy_above_hull_meV_per_atom": 59, "magnetic_order": "antiferromagnetic", "kind_of_order_is_decided_in_this_method": false}, "notes_on_the_results": {"notes": ["The free electrons' plasma energy is 3.94 eV (4.3 across c and 3.0 along c). The plasmon is given for light polarised across c, where the crystal conducts best. With the transitions between bands, the lowest plasmon lies at 18.70 eV, where that polarisation's ε₁ rises through zero and ε₂, with the free electrons' part, is 0.53.", "For light polarised across c, the ε₂ of the transitions between bands is already over 1 at 0.3 eV, the lowest energy that is looked at, so no onset is given. A clear window, in which it stays under 1 just above the plasmon, is looked for only where the plasmon lies under 5 eV.", "At 633 nm, depending on the polarisation, it reflects 57% across c and 64% along c, a contrast of 6 points by the unrounded values.", "The absorption of a small sphere of it in water has no strong, clear peak between 0.5 and 5 eV, but rises to 47 μm² per μm³ by 5 eV. The sphere's plasmon needs ε₁ near −3.5 and a small ε₂.", "From 1.01 eV to 1.68 eV, ε₁ is negative for one polarisation and positive for another, and that is the widest of several such stretches. But to count as hyperbolic it has to be larger in size than ε₂ in both, and no such range is 0.05 eV wide. Within that stretch it comes nearest at 1.48 eV, where ε is −7.5 + 30i across c and 6.1 + 37i along c.", "The remaining notes are on the crystal's structure and ground state.", "The magnetic order is undecided, since the lowest states are too close to rank with confidence. Only some starts reach its moments, and DFT often gives such a metal moments that the real one lacks, so this one's may not be real."]}, "run_times": {"this_property": ["r²SCAN single point with independent-particle optics (8 atoms, 1,568 k-points, 784-point k-mesh for the optics, 122 bands, k·p interpolation between the k-points, spin-polarised): 1.8 min on 16 vCPUs (AMD EPYC)."]}}